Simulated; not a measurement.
{"formula": "Tl2ZrS3", "space_group": "P2_1/m", "property": "Bader charges", "method": {"name": "r²SCAN+rVV10, with Bader's analysis of the density", "program": "our DFT code", "known_error": "In our tests on over 100 crystals, our DFT code's and VASP's mean charges of an element differed by 0.01 e in the median, and by about 0.3 e at most, in perchlorates, where our DFT code's match a calculation with all the electrons."}, "notes": ["Sites are numbered by element in the order of the structure's list, and are given only where an element's atoms differ by 0.05 e or more.", "A Bader charge is not an oxidation state: in a salt it's usually smaller, and in an alloy it also counts how the atoms share the space.", "Our own script averages the atoms' charges, and gives any maximum of the density on a bond between two like atoms of a non-metal or metalloid to those atoms.", "The values leave out spin–orbit coupling.", "The remaining notes are on the crystal's structure and ground state.", "Without spin–orbit coupling, a narrow gap in r²SCAN+rVV10 of a compound of Sb, Te, Hg or Tl can be too wide as well as too narrow."], "values": {"mean_charges_e": {"Tl": 0.61, "Zr": 2.18, "S": -1.13}, "charges_of_unlike_sites_e": {"S1": -1.05, "S2": -1.13, "S3": -1.2}, "mean_basin_volumes_Å3": {"Tl": 28.9, "Zr": 12.7, "S": 27.1}}, "structure": {"cell": {"a": 7.897, "b": 3.77, "c": 10.273, "beta": 97.35}, "sites": [["Tl", "2e", 0.0628, 0.25, 0.1609], ["Tl", "2e", 0.7508, 0.25, 0.5032], ["Zr", "2e", 0.4118, 0.25, 0.8353], ["S", "2e", 0.1358, 0.25, 0.6916], ["S", "2e", 0.456, 0.25, 0.2873], ["S", "2e", 0.6896, 0.25, 0.0154]], "relaxed_in": "r²SCAN+rVV10", "starting_structure": "a measured one from the Crystallography Open Database"}, "ground_state": {"method": "r²SCAN+rVV10", "program": "our DFT code", "energy_above_hull_meV_per_atom": 0, "magnetic_order": "none"}, "run_times": {"this_property": ["Our DFT code, r²SCAN+rVV10 single point with Bader charges (12 atoms, 120 k-points): 10 s on 16 vCPUs (AMD EPYC)."]}}